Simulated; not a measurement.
{"formula": "Li2AgSn2", "space_group": "I4_1/amd", "property": "electron–phonon coupling and superconductivity", "method": {"name": "Harmonic phonons and their coupling to the electrons by linear response in r²SCAN, without spin–orbit coupling, and then the isotropic Eliashberg equations, with an assumed μ* of 0.13, the conventional value (arXiv:cond-mat/9604124), which we take at the phonons' root mean square energy", "program": "dft", "known_error": "In our tests on 39 superconductors it gave 0.3 to 5.5 times the measured transition temperature, and typically 1.3 times, on 20 its λ was typically 1.5 times the value inferred from experiment, and a few metals that hardly superconduct, or don't, got transitions of up to 12 K."}, "notes": ["The mesh of phonons stands for a supercell 14 Å wide. The electrons' smearing of 0.4 eV, with which the phonons were calculated, can hide a weak charge-density wave. For the sums over the Fermi surface, the phonons and their coupling were interpolated onto a much denser mesh.", "A transition temperature of zero means that none was found down to 0.1 K."], "caution": "Some of these results are doubtful; see the notes after them.", "values": {"electron_phonon_coupling_lambda": 0.3, "lambda_by_the_element_that_moves": {"Li": 0.07, "Ag": 0.07, "Sn": 0.15}, "three_lowest_branches_share_of_lambda_percent": 22, "most_strongly_coupled_share_of_the_zone_that_gives_half_of_lambda_percent": 36, "superconducting_temperature_K": 0.0, "superconducting_temperature_at_other_mu_star_K": {"0.10": 0, "0.16": 0}, "superconducting_temperature_anisotropic_K": 0.0, "sommerfeld_coefficient_with_phonon_enhancement_mJ_per_K2_per_mol_of_formula_units": 3.5, "states_of_both_spins_at_fermi_level_per_eV_per_atom": 0.23, "plasma_energy_eV": 4.5, "root_mean_square_fermi_speed_1e6_m_per_s": 0.84, "coupling_weighted_logarithmic_mean_phonon_energy_meV": 13, "coupling_weighted_root_mean_square_phonon_energy_meV": 19, "lambda_times_mean_square_phonon_energy_meV2": 110, "phonon_energy_below_which_half_of_lambda_lies_meV": 16, "highest_phonon_energy_meV": 40}, "structure": {"origin_choice": 2, "cell": {"a": 4.57, "c": 20.14}, "sites": [["Li", "8e", 0, 0.25, 0.0502], ["Ag", "4a", 0, 0.75, 0.125], ["Sn", "8e", 0, 0.25, 0.2035]], "relaxed_in": "r²SCAN", "starting_structure": "a calculated one from the Materials Project"}, "ground_state": {"method": "r²SCAN", "program": "dft", "energy_above_hull_meV_per_atom": 0, "magnetic_order": "none"}, "notes_on_the_results": {"notes": ["With an eighth of the points on the mesh for the Fermi surface, λ comes out within 1%. The full mesh's density of states is within 3% of the converged one. The phonons' own mesh wasn't refined. The phonons were calculated directly at none of the wavevectors that would double the primitive cell, so an instability there could be missed."]}, "run_times": {"this_property": ["r²SCAN single point, 2 runs (10 atoms): 6 s (75 k-points) and 13 s (512 k-points) on 4 vCPUs (AMD EPYC).", "r²SCAN relaxation (10 atoms, 243 k-points, 2 steps): 6 s on 16 vCPUs (AMD EPYC).", "r²SCAN DFPT electron–phonon coupling with its ground state, Boltzmann resistivity and Eliashberg equations (10 atoms, 72 k-points, 9-point q-mesh, 1,944-point fine k- and q-mesh): 24 min on 32 vCPUs (AMD EPYC).", "Together these used 13 vCPU-hours."]}}